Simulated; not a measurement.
{"formula": "Ba2PtRhN2", "space_group": "Pmmm", "property": "relaxed structure and formation energy", "method": {"name": "r²SCAN", "program": "dft", "known_error": "On compounds other than oxides and halides in our tests, it missed measured formation enthalpies by 0.06 eV per atom and volumes by 1.6% on average. Its competing phases and elements may have used one too. Put on one zero, their energies agreed within 0.13 meV per atom in nine of ten, but about one magnetic run in fifty ended in another state."}, "notes": ["A learned potential took the relaxation's first steps, and DFT finished it. No distortion of lower symmetry was looked for, except any that an order of spins or orbitals brings, so the crystal may be unstable against one.", "The values with spin–orbit coupling rest on a further run, with no atom moved. All the others leave it out.", "The hull is built from a list of measured and predicted phases of these elements, in the same method. Most of those were relaxed by a learned potential and then loosely by DFT, which in a few left the potential's cell as it was.", "In our tests the cohesive energies of 22 transition metals missed by 0.4 eV per atom on average, and a compound carries its elements' errors in proportion.", "The states at the Fermi level are averaged over about 0.1 eV.", "A label such as N1 counts that element's sites, in the structure's order.", "The formation energy is relative to bcc Ba, fcc Pt, fcc Rh and N₂ molecules.", "Our list of phases has no other structure of this formula, so none was compared."], "structure": {"cell": {"a": 3.817, "b": 3.83, "c": 8.534}, "sites": [["Ba", "2q", 0, 0, 0.2559], ["Pt", "1f", 0.5, 0.5, 0], ["Rh", "1h", 0.5, 0.5, 0.5], ["N", "1b", 0.5, 0, 0], ["N", "1g", 0, 0.5, 0.5]], "relaxed_in": "r²SCAN", "before_relaxation": {"source": "a calculated one from the Open Quantum Materials Database", "space_group": "Pmmm", "cell": {"a": 3.855, "b": 3.857, "c": 8.535}, "sites": [["Ba", "2q", 0, 0, 0.2556], ["Pt", "1f", 0.5, 0.5, 0], ["Rh", "1h", 0.5, 0.5, 0.5], ["N", "1b", 0.5, 0, 0], ["N", "1g", 0, 0.5, 0.5]]}}, "values": {"formation_energy_eV_per_atom": -0.686, "energy_above_hull_meV_per_atom": 7, "cohesive_energy_eV_per_atom": 4.82, "band_gap_eV": 0.0, "states_at_fermi_level_per_eV_per_atom": 0.31, "unenhanced_sommerfeld_coefficient_mJ_per_K2_per_mol_of_atoms": 0.74, "density_g_per_cm3": 8.0, "volume_Å3_per_atom": 20.79, "magnetic_order": "none", "formation_energy_with_spin_orbit_eV_per_atom": -0.678, "band_gap_with_spin_orbit_eV": 0.0, "states_at_fermi_level_with_spin_orbit_per_eV_per_atom": 0.31, "dimensions_of_bonding": 3, "is_polar": false, "nearest_neighbours_Å": {"Pt–N": 1.91, "Rh–N": 1.91, "Ba–N": 2.83}, "neighbours": {"Ba": "4 N (2 at 2.83 and 2 at 2.90 Å), 4 Rh at 3.41 Å and 4 Pt at 3.48 Å", "Pt": "2 N at 1.91 Å (180° apart) and 8 Ba at 3.48 Å", "Rh": "2 N at 1.91 Å (180° apart) and 8 Ba at 3.41 Å", "N1": "2 Pt at 1.91 Å (180° apart) and 4 Ba at 2.90 Å [NPt₂Ba₄ octahedron, angles 82 to 98°]", "N2": "2 Rh at 1.91 Å (180° apart) and 4 Ba at 2.83 Å [NRh₂Ba₄ octahedron, angles 85 to 95°]"}, "shortest_distances_of_other_pairs_Å": {"Ba–Ba": 3.82, "Pt–Pt": 3.82, "Rh–Rh": 3.82}, "lowest_mixture_of_other_formulas": [{"formula": "BaRhN", "space_group": "P4/mmm", "share_of_atoms": 0.5, "formation_energy_eV_per_atom": -0.614, "structure_is_from": "our own calculations"}, {"formula": "BaN2", "space_group": "C2/c", "share_of_atoms": 0.25, "formation_energy_eV_per_atom": -0.68, "structure_is_from": "the Materials Project"}, {"formula": "BaPt2", "space_group": "Fd-3m", "share_of_atoms": 0.25, "formation_energy_eV_per_atom": -0.863, "structure_is_from": "the Materials Project"}], "energy_above_that_mixture_meV_per_atom": 7}, "notes_on_the_results": {"notes": ["Through its 4 N, Ba shares edges with 2 Ba, and corners with 8 Ba (Ba–N–Ba 82 to 180°). That count leaves out Pt and Rh.", "The relaxed crystal is itself among the listed phases, one from our own calculations.", "No lower state came from starting with parallel or opposed spins."]}, "run_times": {"relaxation_and_ground_state": ["The learned potential PET-MAD, first guess at the structure, which DFT may not use (6 atoms): 11 s on 4 vCPUs (Intel Xeon).", "r²SCAN single point, 15 runs: from 8 s (6 atoms, 252 k-points, light settings) to 43 s (12 atoms, 144 k-points, spin-polarised, light settings) on 4 vCPUs (AMD EPYC), summing to 4.7 min.", "r²SCAN relaxation (6 atoms, 294 k-points, 6 steps): 23 s on 4 vCPUs (AMD EPYC).", "r²SCAN relaxation (6 atoms, 648 k-points, 4 steps): 13 s on 16 vCPUs (AMD EPYC).", "r²SCAN single point with band energies (6 atoms, 360 k-points, bands at 324 k-points): 8 s on 16 vCPUs (AMD EPYC).", "r²SCAN single point with density of states (6 atoms, 144 k-points, 1,152-point k-mesh for the density of states): 23 s on 4 vCPUs (AMD EPYC).", "r²SCAN+SOC single point with density of states (6 atoms, 144 k-points, 1,152-point k-mesh for the density of states): 17 s on 16 vCPUs (AMD EPYC).", "Together these used 33 vCPU-minutes."]}}